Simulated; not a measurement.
{"series": "Cl–N pairs in conductors", "what_changes": "the host", "about": "These values are gathered from the members' own records, and the series may have further members that aren't given here. A pair of members is compared in the methods that have both. The methods disagree on it if two put it in opposite orders, each by more than any stated margin, and it's otherwise too close to tell if one is within that margin. Signs are counted likewise. A percentage is null where the mean size is within the margin. Agreement between methods doesn't show that they're right.", "quantities": [{"quantity": "the greatest binding energy among the forms calculated, positive where the two attract, in eV", "methods_and_checks": ["Plane-wave PAW DFT in VASP 6.6.1, at 0 K and with no zero-point energy, in one periodic supercell of the ideal crystal. The learned potential PET-MAD proposed starts, and r²SCAN relaxed them. PBEsol and RPBE are single points on those structures, scaled to each one's own volume, and might themselves prefer others. All three share r²SCAN's corrections for a denser k-mesh and for elastic images. Against five measured pairs of substitutional metals in Cu and Ag, r²SCAN's mean error is 0.03 eV (29%), and it missed our mark on their differences, so close members may be out of order. It binds six measured pairs with interstitial guests in Nb and Ta 8 to 80% too weakly, which met our mark for two interstitials, and missed it for an interstitial with a substitutional guest. Compounds haven't been checked. In three tests in Al and Cu, a larger cell moved r²SCAN's values by 0.001 to 0.08 eV (2 to 60%)."], "members": [{"member": "Cu, with Cl (in place of Cu) and N (between the sites)", "note": "r²SCAN's are 3.25 Å apart.", "r²SCAN": 0.331, "PBEsol": 0.273, "RPBE": 0.262}, {"member": "Mo, with Cl (in place of Mo) and N (between the sites)", "note": "r²SCAN's are 2.41 Å apart. Its own record lists doubts.", "r²SCAN": 1.306, "PBEsol": 1.208, "RPBE": 1.101}, {"member": "Ru, with Cl (off-centre in a vacancy of Ru) and N (between the sites)", "note": "r²SCAN's are 2.50 Å apart. Its own record lists doubts.", "r²SCAN": 1.074, "PBEsol": 1.04, "RPBE": 0.972}], "agreement": {"margin": 0.02, "all methods": {"on_each_member's_sign": {"agree": 3, "disagree": 0}, "on_each_pair's_order": {"agree": 3, "disagree": 0}}, "PBEsol against r²SCAN": {"on_each_member's_sign": {"agree": 3, "disagree": 0}, "on_each_pair's_order": {"agree": 3, "disagree": 0}, "mean_difference": -0.0633, "mean_absolute_difference_as_percent_of_the_mean_size": 7.0, "mean_absolute_difference_in_changes_between_members_as_percent_of_their_mean_size": 6.6}, "RPBE against r²SCAN": {"on_each_member's_sign": {"agree": 3, "disagree": 0}, "on_each_pair's_order": {"agree": 3, "disagree": 0}, "mean_difference": -0.125, "mean_absolute_difference_as_percent_of_the_mean_size": 13.9, "mean_absolute_difference_in_changes_between_members_as_percent_of_their_mean_size": 13.9}}}, {"quantity": "the binding energy of the closest form calculated (r²SCAN's lowest of any within 0.15 Å of the least distance), positive where the two attract, in eV", "methods_and_checks": ["Plane-wave PAW DFT in VASP 6.6.1, at 0 K and with no zero-point energy, in one periodic supercell of the ideal crystal. The learned potential PET-MAD proposed starts, and r²SCAN relaxed them. PBEsol and RPBE are single points on those structures, scaled to each one's own volume, and might themselves prefer others. All three share r²SCAN's corrections for a denser k-mesh and for elastic images. Against five measured pairs of substitutional metals in Cu and Ag, r²SCAN's mean error is 0.03 eV (29%), and it missed our mark on their differences, so close members may be out of order. It binds six measured pairs with interstitial guests in Nb and Ta 8 to 80% too weakly, which met our mark for two interstitials, and missed it for an interstitial with a substitutional guest. Compounds haven't been checked. In three tests in Al and Cu, a larger cell moved r²SCAN's values by 0.001 to 0.08 eV (2 to 60%)."], "members": [{"member": "Cu, with Cl (in place of Cu) and N (between the sites)", "note": "r²SCAN's are 2.69 Å apart.", "r²SCAN": 0.069, "PBEsol": 0.001, "RPBE": 0.04}, {"member": "Mo, with Cl (in place of Mo) and N (between the sites)", "note": "r²SCAN's are 2.41 Å apart. Its own record lists doubts.", "r²SCAN": 1.306, "PBEsol": 1.208, "RPBE": 1.101}, {"member": "Ru, with Cl (off-centre in a vacancy of Ru) and N (between the sites)", "note": "r²SCAN's are 2.50 Å apart. Its own record lists doubts.", "r²SCAN": 1.074, "PBEsol": 1.04, "RPBE": 0.972}], "agreement": {"margin": 0.02, "all methods": {"on_each_member's_sign": {"agree": 2, "disagree": 0, "too_close_to_tell": 1}, "on_each_pair's_order": {"agree": 3, "disagree": 0}}, "PBEsol against r²SCAN": {"on_each_member's_sign": {"agree": 2, "disagree": 0, "too_close_to_tell": 1}, "on_each_pair's_order": {"agree": 3, "disagree": 0}, "mean_difference": -0.0667, "mean_absolute_difference_as_percent_of_the_mean_size": 8.2, "mean_absolute_difference_in_changes_between_members_as_percent_of_their_mean_size": 5.2}, "RPBE against r²SCAN": {"on_each_member's_sign": {"agree": 3, "disagree": 0}, "on_each_pair's_order": {"agree": 3, "disagree": 0}, "mean_difference": -0.112, "mean_absolute_difference_as_percent_of_the_mean_size": 13.7, "mean_absolute_difference_in_changes_between_members_as_percent_of_their_mean_size": 14.2}}}]}